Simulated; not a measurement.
{"formula": "SrTa4O11", "space_group": "P6_322", "property": "vacancy", "of": {"defect": "Ta vacancy", "site": ["Ta", "6g", 0.6433, 0, 0], "charge": 0}, "method": {"name": "r²SCAN supercell, relaxed in a fixed cell", "program": "dft", "known_error": "In 25 pure metals the vacancy's energy was 0.3 eV from the measured one on average and up to 1.1 eV off, and five vacancies other than O's in compounds with a gap were 0.2 to 1.1 eV too low; no alloy or metallic compound was checked, and of magnetic compounds only two oxides, whose O vacancies were 0.3 and 0.9 eV too high."}, "notes": ["It is in a supercell of 96 atoms that repeats every 10.8 Å.", "In the compound the chemical potential of Ta is at most its element's, and wherever it is lower, the vacancy costs less by as much.", "Only the neutral defect was calculated, though in a crystal with a gap a charged one may cost less.", "An element's sites are numbered in the order in which the structure lists them.", "The values leave out spin–orbit coupling.", "The remaining notes are on the crystal's structure and ground state.", "In a wide-gap oxide of Ti, V, Nb, Ta, Mo or W, the gap in r²SCAN is typically 0 to 15% below the measured edge of absorption, by our tests.", "With spin–orbit coupling a gap in r²SCAN is usually too narrow, so it needn't be nearer the real one than the gap without."], "caution": "Some of these results are doubtful; see the notes after them.", "values": {"formation_energy_with_its_atom_put_in_its_element_eV": 15.17, "the_same_with_no_atom_moved_eV": 20.58, "element_as": "bcc Ta (space group Im-3m)", "change_of_net_moment_muB": 1.0}, "structure": {"cell": {"a": 6.263, "c": 12.356}, "sites": [["Sr", "2c", "1/3", "2/3", 0.25], ["Ta", "2d", "1/3", "2/3", 0.75], ["Ta", "6g", 0.6433, 0, 0], ["O", "4f", "1/3", "2/3", 0.0342], ["O", "6g", 0.2448, 0, 0], ["O", "12i", 0.0624, 0.4344, 0.6542]], "relaxed_in": "r²SCAN", "starting_structure": "a measured one from the Crystallography Open Database"}, "ground_state": {"method": "r²SCAN", "program": "dft", "energy_above_hull_meV_per_atom": 0, "magnetic_order": "none"}, "notes_on_the_results": {"notes": ["Of the sites that DFT relaxed, the cheapest is Ta2.", "Relaxing moves the nearest atoms: 6 O by between 0.09 Å inwards and 0.59 Å outwards. That counts only the distance from the site, and the whole move is up to 2.83 Å. The distances that shorten by 0.4 Å or more, to under 3.6 Å, are 2 O–Ta from 2.50 to 1.95 Å, 1 O–Ta from 2.50 to 2.08 Å, 1 O–Ta from 4.49 to 2.24 Å, 2 O–O from 2.73 to 1.34 Å, 1 O–Sr from 3.92 to 2.86 Å, 1 O–Ta from 4.41 to 3.01 Å and 19 more, which may include new bonds. Further out, 2 O move by 0.9 to 1.4 Å.", "The crystal's gap in r²SCAN is 4.05 eV, and the vacancy leaves 1.0 empty states in it, about 1.7 eV above the valence band. Its filled levels lie up to about 0.1 eV above the valence band.", "Many real oxides, nitrides and halides trap a hole on one or two anions beside a cation's vacancy, and a functional without exact exchange tends to spread it. So such a vacancy's empty levels may lie much deeper in the gap, and nothing here shows that it is a shallow acceptor.", "A learned potential (PET-OMat) gave DFT its first guess. It also pushed the atoms around this vacancy to look for other minima, and the lowest that it reached in that way led DFT to a higher form. Six further starting structures for DFT, on one of the sites, had a new bond or two between the vacancy's anions. One of those gave the lowest form. Such a starting structure might lower another site too. Also relaxed: Ta2 from a pushed guess, 0.24 eV higher (its largest move is O's 1.59 Å and its shortest new contact is O–O at 1.27 Å); Ta2 from a starting structure with bonded anions, 0.51 eV higher (its largest move is O's 1.84 Å and its shortest new contact is O–O at 1.30 Å); Ta2 from a starting structure with bonded anions, 1.15 eV higher (its largest move is O's 0.84 Å, its shortest new contact is O–O at 1.20 Å and its highest filled level lies about 0.5 eV above the valence band); Ta2 from a starting structure with bonded anions, 1.30 eV higher; Ta2 from a starting structure with bonded anions, 2.37 eV higher; Ta2 from a starting structure with bonded anions, 2.53 eV higher; Ta2 from the undistorted crystal, 3.25 eV higher. A further site was relaxed only with that potential, which can't rule out Ta1."]}, "run_times": {"this_property": ["The learned potential PET-OMat, relaxations of a supercell with a vacancy (95 atoms, 2 defect positions): 2.8 min on 16 vCPUs (AMD EPYC).", "r²SCAN relaxation in a fixed cell, 17 runs (2×2×2 k-mesh): from 67 s (95 atoms, 12 steps) to 6.8 min (95 atoms, spin-polarised, 27 steps) on 16 vCPUs (AMD EPYC), summing to 50 min.", "r²SCAN single point, 19 runs (95 atoms, spin-polarised): from 52 s (2×2×2 k-mesh) to 4.3 min (3×3×3 k-mesh) on 16 vCPUs, summing to 27 min.", "r²SCAN single point, 2 runs (32 atoms): 20 s (24 k-points) and 34 s (81 k-points) on 4 vCPUs (AMD EPYC).", "Together these used 22 vCPU-hours.", "Its runs, timed or not, include those on the perfect crystal, but not any shared ones behind its element's energy."]}}